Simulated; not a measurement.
{"formula": "ZrCoSb", "space_group": "F-43m", "property": "the elastic constants, and the bulk, shear and Young's moduli", "method": {"name": "small strains, starting from the crystal as relaxed in RPBE", "program": "our DFT code", "run_in": "RPBE", "as_run": ["Our DFT code strained the relaxed crystal, in RPBE."], "in_general": "The cell is strained slightly along each independent direction, its atoms are relaxed, and the elastic constants are read from the stresses, in the ground state's own method and magnetic order. The moduli are Hill's means for a dense polycrystal at 0 K. They say how a perfect crystal gives at first, and nothing of when it yields or breaks. Our DFT code, VASP or ABINIT gives the forces and stresses, and our own scripts fit the constants to them. Outside our DFT code they also relax the atoms, and they correct VASP's stress for its cutoff."}, "notes": ["Our DFT code strained the relaxed crystal, in RPBE."], "structure": {"cell": {"a": 6.14}, "sites": [["Zr", "4a", 0, 0, 0], ["Co", "4c", 0.25, 0.25, 0.25], ["Sb", "4b", 0.5, 0.5, 0.5]], "relaxed_in": "RPBE", "starting_structure": "a calculated one from the Open Quantum Materials Database"}, "values": {"bulk_modulus_in_GPa": 127, "shear_modulus_in_GPa": 75, "Young's_modulus_in_GPa": 188}, "notes_on_the_results": {"notes": ["Elastic constants in GPa (atoms relaxed under strains of about 1%): C₁₁ = 252, C₁₂ = 65.3, C₄₄ = 64.8.", "A polycrystal, by Hill's mean: bulk modulus 127 GPa, shear modulus 74.9 GPa, Young's modulus 188 GPa, Poisson's ratio 0.25."]}, "run_times": {"this_calculation": ["Our DFT code, RPBE relaxation in a fixed cell for the elastic constants, 2 runs (3 atoms, 7×7×7 k-mesh, 3 steps): 5 s each on 4 vCPUs (AMD EPYC)."]}}